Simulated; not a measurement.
{"formula": "KW2O5(AsO4)", "space_group": "P2_12_12_1", "property": "band gap", "method": {"name": "HSE06, without phonons or spin–orbit coupling, but for the values that name the coupling", "program": "dft", "known_error": "In our tests on 25 oxides of early transition metals to which it gave 2 to 4 eV, HSE06 missed the measured gap, mostly an edge of absorption, by 0.4 eV on average, and was usually too wide."}, "notes": ["The change that spin–orbit coupling makes to the gap is from HSE06 made self-consistent with it."], "values": {"band_gap_eV": 3.47, "gap_type": "direct", "valence_top_at": "Γ", "conduction_bottom_at": "Γ", "least_direct_gap_eV": 3.47, "band_gap_with_spin_orbit_eV": 3.45, "least_direct_gap_with_spin_orbit_eV": 3.45}, "structure": {"cell": {"a": 4.987, "b": 9.242, "c": 16.783}, "sites": [["K", "4a", 0.2253, 0.0491, 0.4084], ["W", "4a", 0.121, 0.0659, 0.6657], ["W", "4a", 0.1482, 0.6347, 0.4485], ["As", "4a", 0.1509, 0.2712, 0.2238], ["O", "4a", 0.0181, 0.7031, 0.8892], ["O", "4a", 0.0236, 0.2933, 0.1329], ["O", "4a", 0.0826, 0.8182, 0.2067], ["O", "4a", 0.0856, 0.6129, 0.7341], ["O", "4a", 0.1263, 0.2163, 0.9778], ["O", "4a", 0.1538, 0.4263, 0.8595], ["O", "4a", 0.1594, 0.016, 0.0903], ["O", "4a", 0.2356, 0.1008, 0.2465], ["O", "4a", 0.2485, 0.5029, 0.5142]], "relaxed_in": "r²SCAN", "starting_structure": "a measured one from the Crystallography Open Database"}, "ground_state": {"method": "r²SCAN", "program": "dft", "energy_above_hull_meV_per_atom": 0, "band_gap_eV": 2.53, "band_gap_with_spin_orbit_eV": 2.5, "magnetic_order": "none"}, "run_times": {"this_property": ["HSE06 single point with band energies (52 atoms, 18 k-points, bands at 6 k-points): 71 s on 32 vCPUs (AMD EPYC).", "HSE06 single point (52 atoms, 6 k-points): 37 s on 16 vCPUs (AMD EPYC).", "HSE06+SOC single point (52 atoms, 6 k-points): 3.3 min on 32 vCPUs (AMD EPYC).", "Together these used 2.6 vCPU-hours."]}}